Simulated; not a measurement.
{"formula": "Fe2TiO4", "space_group": "Imma", "property": "the elastic constants, and the bulk, shear and Young's moduli, in a hybrid", "method": {"name": "small strains in a hybrid, starting from the crystal as relaxed in HSEsol", "program": "dft", "run_in": "HSEsol", "in_general": "The crystal is strained slightly along each independent direction, in the hybrid that relaxed it and its own magnetic order. Each cell's atoms are relaxed on a coarse k-mesh, and r²SCAN's change of stress on a fine one corrects for that, except in a magnetic or correlated insulator, or where a strain nearly closes r²SCAN's gap. The moduli are Hill's means at 0 K. The DFT code relaxes the crystal and each strained cell's atoms, and gives the stresses. Our own scripts combine them and fit the constants.", "caveats": ["The real crystal is a cubic inverse spinel, with Ti and Fe mixed on the octahedral sites. This is an ordered model of it, in Imma, whose a and b axes lie at 45° to the cube's."]}, "caution": "Some of these results are doubtful; see the notes after them.", "values": {"bulk_modulus_in_GPa": null, "shear_modulus_in_GPa": null, "Young's_modulus_in_GPa": null}, "structure": {"cell": {"a": 5.805, "b": 5.904, "c": 8.788}, "sites": [["Fe", "4c", 0.25, 0.25, 0.25], ["Fe", "4e", 0, 0.25, 0.6372], ["Ti", "4a", 0, 0, 0], ["O", "8h", 0, 0.005, 0.2187], ["O", "8i", 0.2256, 0.25, 0.0026]], "relaxed_in": "HSEsol", "starting_structure": "a guess, made by putting its elements into the structure of NiFe2O4 from the Materials Project"}, "notes_on_the_results": {"notes": ["There are no reliable elastic constants in HSEsol. A strained cell lies 2.1 meV per atom lower than it would if its stress were linear in the strain, so the stresses give no reliable elastic constants. That can happen where a strain lets an open shell's orbitals or spins settle into another state, or where the crystal is near an instability.", "A linear fit to the stresses all the same gives, in GPa, C₁₁ = 236, C₁₂ = 98.0, C₁₃ = 157, C₂₂ = 339, C₂₃ = 135, C₃₃ = 253, C₄₄ = 61.7, C₅₅ = 62.4, C₆₆ = −9.4 (atoms relaxed under strains of about 1%, x along a and y in the plane of a and b). By those the crystal would be mechanically unstable. These numbers may be far off, and don't count as results."]}, "run_times": {"this_calculation": ["HSEsol relaxation in a fixed cell for the elastic constants, 7 runs (14 atoms, 75 k-points, spin-polarised): from 3.0 min (1 step) to 56 min (12 steps) on 16 vCPUs, summing to 3.1 h."]}}